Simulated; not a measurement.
{"formula": "CaAg2F4", "space_group": "Cmmm", "property": "orbital make-up of the electronic states", "method": {"name": "r²SCAN, with Löwdin's projections of the states", "program": "our DFT code", "known_error": "In our tests on 61 crystals, our DFT code and VASP agreed within 0.05 eV on a centre and 1 point on a share nine times in ten, but another choice of orbitals often changes a share by 10 to 60% of itself, and typically moves a centre by 0.1 eV, or by 0.3 for an early metal's d and 0.7 for a metal's p."}, "notes": ["Our DFT code projects the states on free atoms' orbitals, made orthogonal by Löwdin's method, and our own script averages over energy, so counts and shares are approximate.", "A shell's centre is the mean energy of the middle 80% of its filled states, over all its element's atoms, and its marks are the means around their 10% and 90% points. Its count includes its share of the bonds, so a formally empty shell has one too.", "What a shell has below the lowest energy that is counted, as in the 2s bands of N, O and F, is left out, so its count can be short.", "Energies are from the valence-band top, and states are counted down to −12 eV. A shell may have gaps between its marks, so its centre is a mean and needn't be a level. Weight in a distant band can pull a mark far out, and the centre too.", "The shares of the highest filled and the lowest empty state are means over any states that are degenerate with them. Those within 0.3 eV can differ, since a flatter band nearby can outweigh that state.", "The empty d shell of Ca is projected on for the shares, and not for the counts.", "The d shell of Ca is wide enough to take in part of the neighbours' states, so its weight in the filled states can be too high.", "The remaining notes are on the crystal's structure and ground state.", "r²SCAN puts Cu's and Ag's filled d levels too high, so such a compound's gap is typically 1 to 2 eV too narrow, and can close."], "caution": "Some of these results are doubtful; see the notes after them.", "structure": {"cell": {"a": 6.664, "b": 10.002, "c": 3.592}, "sites": [["Ag", "4e", 0.25, 0.25, 0], ["Ca", "2c", 0.5, 0, 0.5], ["F", "4g", 0.293, 0, 0], ["F", "4j", 0, 0.2762, 0.5]], "relaxed_in": "r²SCAN", "starting_structure": "a calculated one from the Alexandria database"}, "values": {"filled_shells": {"Ag 4d": {"electrons_per_atom": 10.0, "centre_eV": -1.34, "lower_mark_eV": -3.1, "upper_mark_eV": -0.6}, "F 2p": {"electrons_per_atom": 5.8, "centre_eV": -3.9, "lower_mark_eV": -4.7, "upper_mark_eV": -2.2}}, "shares_within_0.3_eV_of_the_valence_band_top_percent": {"Ag 4d": 72, "F 2p": 27, "the rest": 1}, "shares_within_0.3_eV_of_the_conduction_band_bottom_percent": {"F 2p": 2, "Ca 3d": 1, "the rest": 97}, "shares_of_the_highest_filled_state_percent": {"Ag 4d": 70, "F 2p": 30}, "shares_of_the_lowest_empty_state_percent": {"Ca 3d": 1, "the rest": 99}}, "ground_state": {"method": "r²SCAN", "program": "our DFT code", "energy_above_hull_meV_per_atom": 128, "magnetic_order": "none"}, "notes_on_the_results": {"notes": ["The rest of the states lies in shells that aren't named, such as most elements' outer s, or in no orbital, as between the atoms. At the conduction-band bottom it is so large that the named shells are a poor description. Most metals' empty p shells aren't projected on, so their neighbours' counts and shares take in part of that weight."]}, "run_times": {"this_property": ["Our DFT code, r²SCAN single point with density of states, 2 runs (7 atoms, 175 k-points, 1,600-point k-mesh for the density of states): 10 s each on 16 vCPUs (AMD EPYC).", "Of these, the runs added for the analysis of the shells (methods run: r²SCAN) used 2.7 vCPU-minutes.", "Of these, the runs added for the analysis of the band edges (methods run: r²SCAN) used 2.7 vCPU-minutes.", "A calculation may also rest on runs that weren't added for it."]}}